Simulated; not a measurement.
{"formula": "C10H8AgCuN5O8", "space_group": "P-1", "property": "Bader charges", "method": {"name": "r²SCAN+rVV10, with Bader's analysis of the density", "program": "our DFT code", "known_error": "In our tests on over 100 crystals, our DFT code's and VASP's mean charges of an element differed by 0.01 e in the median, and by about 0.3 e at most, in perchlorates, where our DFT code's match a calculation with all the electrons."}, "notes": ["Sites are numbered by element in the order of the structure's list, and are given only where an element's atoms differ by 0.05 e or more.", "A Bader charge is not an oxidation state: in a salt it's usually smaller, and in an alloy it also counts how the atoms share the space.", "Our own script averages the atoms' charges, and gives any maximum of the density on a bond between two like atoms of a non-metal or metalloid to those atoms.", "The remaining notes are on the crystal's structure and ground state.", "Without a U, the gap in r²SCAN+rVV10 of a compound with moments on an open d shell can be several times too narrow.", "r²SCAN+rVV10 can choose the wrong magnetic order, or give one to a crystal that really has none."], "caution": "The crystal's structure or ground state is in some doubt; see the notes after the results.", "values": {"mean_charges_e": {"Ag": 0.68, "Cu": 1.23, "C": 0.81, "O": -0.99, "N": -0.85, "H": 0.28}, "charges_of_unlike_sites_e": {"C1": 0.58, "C2": 0.59, "C3": 0.56, "C4": 0.54, "C5": 0.58, "C6": 0.57, "C7": 0.57, "C8": 1.78, "C9": 0.53, "C10": 1.77, "O1": -1.25, "O2": -1.21, "O3": -1.2, "O4": -1.25, "O5": -0.61, "O6": -0.58, "O7": -1.24, "O8": -0.57, "N1": -1.3, "N2": -1.26, "N3": -1.26, "N4": -1.31, "N5": 0.87, "H1": 0.15, "H2": 0.16, "H3": 0.17, "H4": 0.13, "H5": 0.63, "H6": 0.18, "H7": 0.64, "H8": 0.15}, "mean_basin_volumes_Å3": {"Ag": 21.8, "Cu": 9.4, "C": 8.3, "O": 15.9, "N": 11.5, "H": 4.3}}, "structure": {"cell": {"a": 6.051, "b": 8.302, "c": 13.549, "alpha": 78.68, "beta": 88.21, "gamma": 88.09}, "sites": [["Ag", "2i", 0.0555, 0.8009, 0.7411], ["Cu", "1a", 0, 0, 0], ["Cu", "1h", 0.5, 0.5, 0.5], ["C", "2i", 0.0014, 0.1305, 0.5769], ["C", "2i", 0.0982, 0.7221, 0.4704], ["C", "2i", 0.1449, 0.5426, 0.1897], ["C", "2i", 0.1535, 0.3139, 0.9434], ["C", "2i", 0.1722, 0.7015, 0.1362], ["C", "2i", 0.1796, 0.4736, 0.8908], ["C", "2i", 0.2934, 0.9177, 0.3122], ["C", "2i", 0.3161, 0.2217, 0.0173], ["C", "2i", 0.3916, 0.7702, 0.3578], ["C", "2i", 0.3895, 0.2946, 0.6755], ["O", "2i", 0.2198, 0.9276, 0.8681], ["O", "2i", 0.2638, 0.0754, 0.0578], ["O", "2i", 0.3135, 0.4239, 0.6179], ["O", "2i", 0.2979, 0.2236, 0.754], ["O", "2i", 0.3461, 0.2983, 0.4113], ["O", "2i", 0.3659, 0.8627, 0.5981], ["O", "2i", 0.4864, 0.29, 0.0333], ["O", "2i", 0.4925, 0.2778, 0.2654], ["N", "2i", 0.0218, 0.7716, 0.0711], ["N", "2i", 0.0296, 0.5446, 0.8241], ["N", "2i", 0.0973, 0.968, 0.3456], ["N", "2i", 0.294, 0.6749, 0.4374], ["N", "2i", 0.4911, 0.2376, 0.3593], ["H", "2i", 0.0217, 0.6449, 0.5353], ["H", "2i", 0.1621, 0.0918, 0.5511], ["H", "2i", 0.2659, 0.4817, 0.2428], ["H", "2i", 0.3143, 0.7728, 0.1449], ["H", "2i", 0.2817, 0.027, 0.8274], ["H", "2i", 0.3214, 0.5434, 0.9025], ["H", "2i", 0.3436, 0.8551, 0.8976], ["H", "2i", 0.3723, 0.9972, 0.2488]], "relaxed_in": "r²SCAN+rVV10", "starting_structure": "a measured one from the Crystallography Open Database"}, "ground_state": {"method": "r²SCAN+rVV10", "program": "our DFT code", "energy_above_hull_meV_per_atom": 330, "magnetic_order": "ferromagnetic", "kind_of_order_is_decided_in_this_method": false}, "notes_on_the_results": {"notes": ["The remaining notes are on the crystal's structure and ground state.", "Its volume ends 7% smaller than in the measured structure from which it began.", "The magnetic order is undecided, since the lowest states are too close to rank with confidence."]}, "run_times": {"this_property": ["Our DFT code, r²SCAN+rVV10 single point with Bader charges (66 atoms, 72 k-points, spin-polarised): 3.4 min on 16 vCPUs (AMD EPYC)."]}}